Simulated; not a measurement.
{"formula": "Cr5B2As", "space_group": "I4/mcm", "property": "altermagnetism and spin splitting", "method": {"name": "r²SCAN", "program": "dft", "known_error": "Its classing of a given order agreed with a second analysis for all 137 antiferromagnets in our tests, so it is as sure as the calculated order and structure."}, "notes": ["The remaining notes are on the crystal's structure and ground state.", "r²SCAN puts the magnetic metals Cr, Fe and Co too low in energy beside many of their compounds, so one that has been made can seem unstable, most of all where that element is among its competing phases.", "r²SCAN can give a metal moments that are too large, or that the real one lacks, and can choose the wrong order."], "structure": {"cell": {"a": 5.73, "c": 10.672}, "sites": [["Cr", "4c", 0, 0, 0], ["Cr", "16l", 0.1687, 0.6687, 0.1321], ["B", "8h", 0.3833, 0.8833, 0], ["As", "4a", 0, 0, 0.25]], "relaxed_in": "r²SCAN", "starting_structure": "a calculated one from the Open Quantum Materials Database"}, "values": {"is_altermagnet": false, "largest_spin_moment_within_a_sphere_μB": 1.83, "best_other_order_less_best_altermagnet_meV_per_magnetic_atom": -61}, "ground_state": {"method": "r²SCAN", "program": "dft", "energy_above_hull_meV_per_atom": 107, "magnetic_order": "antiferromagnetic"}, "notes_on_the_results": {"notes": ["In the calculated order, spins are opposed in all of the Cr1–Cr2 pairs at 2.55 Å and in none of the Cr2–Cr2 pairs at 2.73 Å. An element's sites are numbered as they come in the structure. The real crystal's pattern can be another.", "It isn't an altermagnet, since a translation takes one spin's atoms to the other's, which makes the two spins' bands the same at every k-point. Of the orders that were searched, the best altermagnet lies 61 meV per Cr higher. That compares the best order of each sort on the structure and k-points of the search's rougher runs, and so leaves out what each gains by relaxing."]}}